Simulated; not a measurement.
{"series": "Core levels after adsorption of Hacac on α-cristobalite SiO₂(101)", "what_changes": "how the surface is ended", "about": "These values are gathered from the members' own records, and the series may have further members that aren't given here. A pair of members is compared in the methods that have both. The methods disagree on it if two put it in opposite orders, each by more than any stated margin, and it's otherwise too close to tell if one is within that margin. Signs are counted likewise. A percentage is null where the mean size is within the margin. Agreement between methods doesn't show that they're right.", "quantities": [{"quantity": "O 1s binding energy from the clean face's vacuum level, in eV", "methods_and_checks": ["Plane-wave PAW DFT in VASP 6.6.1, as the difference of total energies with and without a core hole, corrected on a surface for the hole's periodic images. Each functional takes the same structure, which r²SCAN+rVV10 in our DFT code relaxed, mostly from a learned potential's proposal. Each element's binding energies are tied to one measured line, so the functionals' agreement on their size shows little, and it's their changes between members that test them. The runs have a frozen core, and on our test molecules r²SCAN's 2p shifts of Al, Si, P and S were on average 6 to 7% larger than all-electron PySCF's, by up to 0.6 eV, and some metals' were off by as large a share or more. A small shift whose initial- and final-state parts nearly cancel can be off by a larger one. A member with unlike atoms of an element gives the sort that its note names. Unless the quantity names an element, that atom can be of another element from one member to the next, as the one that binds comes first. Outside metals each face has its own zero, its vacuum level, so a change of binding energy between faces includes that of their potentials, and spectra wouldn't show it as it stands. Members can differ in their site and coverage, and their own records have the known errors."], "members": [{"member": "α-cristobalite SiO₂(101) with 4.9 single silanols per nm²", "note": "1s of O in Hacac (which has no bond to the surface), bonded to C; its sort is unchecked against measurements", "r²SCAN": 537.83, "HSE06": 537.79, "PBEsol": 537.91}, {"member": "α-cristobalite SiO₂(101) with 2.4 OSiMe₃ and 2.4 OH per nm²", "note": "1s of O in Hacac (which has no bond to the surface), bonded to C; its sort is unchecked against measurements", "r²SCAN": 536.92, "HSE06": 536.87, "PBEsol": 536.99}], "agreement": {"margin": 0.1, "all methods": {"on_each_member's_sign": {"agree": 2, "disagree": 0}, "on_each_pair's_order": {"agree": 1, "disagree": 0}}, "HSE06 against r²SCAN": {"on_each_member's_sign": {"agree": 2, "disagree": 0}, "on_each_pair's_order": {"agree": 1, "disagree": 0}, "mean_difference": -0.045, "mean_absolute_difference_as_percent_of_the_mean_size": 0.0, "mean_absolute_difference_in_changes_between_members_as_percent_of_their_mean_size": 1.1}, "PBEsol against r²SCAN": {"on_each_member's_sign": {"agree": 2, "disagree": 0}, "on_each_pair's_order": {"agree": 1, "disagree": 0}, "mean_difference": 0.075, "mean_absolute_difference_as_percent_of_the_mean_size": 0.0, "mean_absolute_difference_in_changes_between_members_as_percent_of_their_mean_size": 1.1}}}, {"quantity": "shift from free Hacac's O bonded to C, in eV", "methods_and_checks": ["Plane-wave PAW DFT in VASP 6.6.1, as the difference of total energies with and without a core hole, corrected on a surface for the hole's periodic images. Each functional takes the same structure, which r²SCAN+rVV10 in our DFT code relaxed, mostly from a learned potential's proposal. Each element's binding energies are tied to one measured line, so the functionals' agreement on their size shows little, and it's their changes between members that test them. The runs have a frozen core, and on our test molecules r²SCAN's 2p shifts of Al, Si, P and S were on average 6 to 7% larger than all-electron PySCF's, by up to 0.6 eV, and some metals' were off by as large a share or more. A small shift whose initial- and final-state parts nearly cancel can be off by a larger one. A member with unlike atoms of an element gives the sort that its note names. Unless the quantity names an element, that atom can be of another element from one member to the next, as the one that binds comes first. Outside metals each face has its own zero, its vacuum level, so a change of binding energy between faces includes that of their potentials, and spectra wouldn't show it as it stands. Members can differ in their site and coverage, and their own records have the known errors."], "members": [{"member": "α-cristobalite SiO₂(101) with 4.9 single silanols per nm²", "note": "1s of O in Hacac (which has no bond to the surface), bonded to C; counted from free Hacac's O bonded to C; its sort is unchecked against measurements", "r²SCAN": 0.62, "HSE06": 0.61, "PBEsol": 0.58}, {"member": "α-cristobalite SiO₂(101) with 2.4 OSiMe₃ and 2.4 OH per nm²", "note": "1s of O in Hacac (which has no bond to the surface), bonded to C; counted from free Hacac's O bonded to C; its sort is unchecked against measurements", "r²SCAN": -0.3, "HSE06": -0.31, "PBEsol": -0.34}], "agreement": {"margin": 0.1, "all methods": {"on_each_member's_sign": {"agree": 2, "disagree": 0}, "on_each_pair's_order": {"agree": 1, "disagree": 0}}, "HSE06 against r²SCAN": {"on_each_member's_sign": {"agree": 2, "disagree": 0}, "on_each_pair's_order": {"agree": 1, "disagree": 0}, "mean_difference": -0.01, "mean_absolute_difference_as_percent_of_the_mean_size": 2.2, "mean_absolute_difference_in_changes_between_members_as_percent_of_their_mean_size": 0.0}, "PBEsol against r²SCAN": {"on_each_member's_sign": {"agree": 2, "disagree": 0}, "on_each_pair's_order": {"agree": 1, "disagree": 0}, "mean_difference": -0.04, "mean_absolute_difference_as_percent_of_the_mean_size": 8.7, "mean_absolute_difference_in_changes_between_members_as_percent_of_their_mean_size": 0.0}}}, {"quantity": "C 1s binding energy from the clean face's vacuum level, in eV", "methods_and_checks": ["Plane-wave PAW DFT in VASP 6.6.1, as the difference of total energies with and without a core hole, corrected on a surface for the hole's periodic images. Each functional takes the same structure, which r²SCAN+rVV10 in our DFT code relaxed, mostly from a learned potential's proposal. Each element's binding energies are tied to one measured line, so the functionals' agreement on their size shows little, and it's their changes between members that test them. The runs have a frozen core, and on our test molecules r²SCAN's 2p shifts of Al, Si, P and S were on average 6 to 7% larger than all-electron PySCF's, by up to 0.6 eV, and some metals' were off by as large a share or more. A small shift whose initial- and final-state parts nearly cancel can be off by a larger one. A member with unlike atoms of an element gives the sort that its note names. Unless the quantity names an element, that atom can be of another element from one member to the next, as the one that binds comes first. Outside metals each face has its own zero, its vacuum level, so a change of binding energy between faces includes that of their potentials, and spectra wouldn't show it as it stands. Members can differ in their site and coverage, and their own records have the known errors."], "members": [{"member": "α-cristobalite SiO₂(101) with 4.9 single silanols per nm²", "note": "1s of C in Hacac (which has no bond to the surface), bonded to O and 2 C; its sort is unchecked against measurements", "r²SCAN": 293.19, "HSE06": 293.41, "PBEsol": 293.11}, {"member": "α-cristobalite SiO₂(101) with 2.4 OSiMe₃ and 2.4 OH per nm²", "note": "1s of C in Hacac (which has no bond to the surface), bonded to O and 2 C; its sort is unchecked against measurements", "r²SCAN": 292.4, "HSE06": 292.62, "PBEsol": 292.33}], "agreement": {"margin": 0.1, "all methods": {"on_each_member's_sign": {"agree": 2, "disagree": 0}, "on_each_pair's_order": {"agree": 1, "disagree": 0}}, "HSE06 against r²SCAN": {"on_each_member's_sign": {"agree": 2, "disagree": 0}, "on_each_pair's_order": {"agree": 1, "disagree": 0}, "mean_difference": 0.22, "mean_absolute_difference_as_percent_of_the_mean_size": 0.1, "mean_absolute_difference_in_changes_between_members_as_percent_of_their_mean_size": 0.0}, "PBEsol against r²SCAN": {"on_each_member's_sign": {"agree": 2, "disagree": 0}, "on_each_pair's_order": {"agree": 1, "disagree": 0}, "mean_difference": -0.075, "mean_absolute_difference_as_percent_of_the_mean_size": 0.0, "mean_absolute_difference_in_changes_between_members_as_percent_of_their_mean_size": 1.3}}}, {"quantity": "shift from free Hacac's C bonded to O and 2 C, in eV", "methods_and_checks": ["Plane-wave PAW DFT in VASP 6.6.1, as the difference of total energies with and without a core hole, corrected on a surface for the hole's periodic images. Each functional takes the same structure, which r²SCAN+rVV10 in our DFT code relaxed, mostly from a learned potential's proposal. Each element's binding energies are tied to one measured line, so the functionals' agreement on their size shows little, and it's their changes between members that test them. The runs have a frozen core, and on our test molecules r²SCAN's 2p shifts of Al, Si, P and S were on average 6 to 7% larger than all-electron PySCF's, by up to 0.6 eV, and some metals' were off by as large a share or more. A small shift whose initial- and final-state parts nearly cancel can be off by a larger one. A member with unlike atoms of an element gives the sort that its note names. Unless the quantity names an element, that atom can be of another element from one member to the next, as the one that binds comes first. Outside metals each face has its own zero, its vacuum level, so a change of binding energy between faces includes that of their potentials, and spectra wouldn't show it as it stands. Members can differ in their site and coverage, and their own records have the known errors."], "members": [{"member": "α-cristobalite SiO₂(101) with 4.9 single silanols per nm²", "note": "1s of C in Hacac (which has no bond to the surface), bonded to O and 2 C; counted from free Hacac's C bonded to O and 2 C (the mean of 2 such atoms, at 292.87 eV in r²SCAN); its sort is unchecked against measurements", "r²SCAN": 0.32, "HSE06": 0.36, "PBEsol": 0.26}, {"member": "α-cristobalite SiO₂(101) with 2.4 OSiMe₃ and 2.4 OH per nm²", "note": "1s of C in Hacac (which has no bond to the surface), bonded to O and 2 C; counted from free Hacac's C bonded to O and 2 C (the mean of 2 such atoms, at 292.87 eV in r²SCAN); its sort is unchecked against measurements", "r²SCAN": -0.47, "HSE06": -0.42, "PBEsol": -0.52}], "agreement": {"margin": 0.1, "all methods": {"on_each_member's_sign": {"agree": 2, "disagree": 0}, "on_each_pair's_order": {"agree": 1, "disagree": 0}}, "HSE06 against r²SCAN": {"on_each_member's_sign": {"agree": 2, "disagree": 0}, "on_each_pair's_order": {"agree": 1, "disagree": 0}, "mean_difference": 0.045, "mean_absolute_difference_as_percent_of_the_mean_size": 11.4, "mean_absolute_difference_in_changes_between_members_as_percent_of_their_mean_size": 1.3}, "PBEsol against r²SCAN": {"on_each_member's_sign": {"agree": 2, "disagree": 0}, "on_each_pair's_order": {"agree": 1, "disagree": 0}, "mean_difference": -0.055, "mean_absolute_difference_as_percent_of_the_mean_size": 13.9, "mean_absolute_difference_in_changes_between_members_as_percent_of_their_mean_size": 1.3}}}, {"quantity": "shift from free Hacac's O bonded to H and C, in eV", "methods_and_checks": ["Plane-wave PAW DFT in VASP 6.6.1, as the difference of total energies with and without a core hole, corrected on a surface for the hole's periodic images. Each functional takes the same structure, which r²SCAN+rVV10 in our DFT code relaxed, mostly from a learned potential's proposal. Each element's binding energies are tied to one measured line, so the functionals' agreement on their size shows little, and it's their changes between members that test them. The runs have a frozen core, and on our test molecules r²SCAN's 2p shifts of Al, Si, P and S were on average 6 to 7% larger than all-electron PySCF's, by up to 0.6 eV, and some metals' were off by as large a share or more. A small shift whose initial- and final-state parts nearly cancel can be off by a larger one. A member with unlike atoms of an element gives the sort that its note names. Unless the quantity names an element, that atom can be of another element from one member to the next, as the one that binds comes first. Outside metals each face has its own zero, its vacuum level, so a change of binding energy between faces includes that of their potentials, and spectra wouldn't show it as it stands. Members can differ in their site and coverage, and their own records have the known errors."], "members": [{"member": "α-cristobalite SiO₂(101) with 4.9 single silanols per nm²", "note": "1s of O in Hacac (which has no bond to the surface), bonded to H and C; counted from free Hacac's O bonded to H and C; its sort is unchecked against measurements", "r²SCAN": 0.54, "HSE06": 0.54, "PBEsol": 0.51}, {"member": "α-cristobalite SiO₂(101) with 2.4 OSiMe₃ and 2.4 OH per nm²", "note": "1s of O in Hacac (which has no bond to the surface), bonded to H and C; counted from free Hacac's O bonded to H and C; its sort is unchecked against measurements", "r²SCAN": -0.21, "HSE06": -0.2, "PBEsol": -0.26}], "agreement": {"margin": 0.1, "all methods": {"on_each_member's_sign": {"agree": 2, "disagree": 0}, "on_each_pair's_order": {"agree": 1, "disagree": 0}}, "HSE06 against r²SCAN": {"on_each_member's_sign": {"agree": 2, "disagree": 0}, "on_each_pair's_order": {"agree": 1, "disagree": 0}, "mean_difference": 0.005, "mean_absolute_difference_as_percent_of_the_mean_size": 1.3, "mean_absolute_difference_in_changes_between_members_as_percent_of_their_mean_size": 1.3}, "PBEsol against r²SCAN": {"on_each_member's_sign": {"agree": 2, "disagree": 0}, "on_each_pair's_order": {"agree": 1, "disagree": 0}, "mean_difference": -0.04, "mean_absolute_difference_as_percent_of_the_mean_size": 10.7, "mean_absolute_difference_in_changes_between_members_as_percent_of_their_mean_size": 2.7}}}, {"quantity": "shift from free Hacac's C bonded to 3 H and C, in eV", "methods_and_checks": ["Plane-wave PAW DFT in VASP 6.6.1, as the difference of total energies with and without a core hole, corrected on a surface for the hole's periodic images. Each functional takes the same structure, which r²SCAN+rVV10 in our DFT code relaxed, mostly from a learned potential's proposal. Each element's binding energies are tied to one measured line, so the functionals' agreement on their size shows little, and it's their changes between members that test them. The runs have a frozen core, and on our test molecules r²SCAN's 2p shifts of Al, Si, P and S were on average 6 to 7% larger than all-electron PySCF's, by up to 0.6 eV, and some metals' were off by as large a share or more. A small shift whose initial- and final-state parts nearly cancel can be off by a larger one. A member with unlike atoms of an element gives the sort that its note names. Unless the quantity names an element, that atom can be of another element from one member to the next, as the one that binds comes first. Outside metals each face has its own zero, its vacuum level, so a change of binding energy between faces includes that of their potentials, and spectra wouldn't show it as it stands. Members can differ in their site and coverage, and their own records have the known errors."], "members": [{"member": "α-cristobalite SiO₂(101) with 4.9 single silanols per nm²", "note": "1s of C in Hacac (which has no bond to the surface), bonded to 3 H and C; counted from free Hacac's C bonded to 3 H and C (the one at 290.88 eV in r²SCAN, 1.50 Å from its heavy neighbour); its sort is unchecked against measurements. Of its like atoms that share a line, only the one with the hole gives the shift. They differ in the gas, so a step to another member can include a change of atom.", "r²SCAN": -0.02, "HSE06": -0.03, "PBEsol": -0.08}, {"member": "α-cristobalite SiO₂(101) with 2.4 OSiMe₃ and 2.4 OH per nm²", "note": "1s of C in Hacac (which has no bond to the surface), bonded to 3 H and C; the mean of 1 at -1.16 and 1 at -0.13 in r²SCAN; counted from free Hacac's C bonded to 3 H and C (the one at 290.88 eV in r²SCAN, 1.50 Å from its heavy neighbour) and free Hacac's C bonded to 3 H and C (the one at 291.21 eV in r²SCAN, 1.49 Å from its heavy neighbour); its sort is unchecked against measurements", "r²SCAN": -0.65, "HSE06": -0.65, "PBEsol": -0.7}], "agreement": {"margin": 0.1, "all methods": {"on_each_member's_sign": {"agree": 1, "disagree": 0, "too_close_to_tell": 1}, "on_each_pair's_order": {"agree": 1, "disagree": 0}}, "HSE06 against r²SCAN": {"on_each_member's_sign": {"agree": 1, "disagree": 0, "too_close_to_tell": 1}, "on_each_pair's_order": {"agree": 1, "disagree": 0}, "mean_difference": -0.005, "mean_absolute_difference_as_percent_of_the_mean_size": 1.5, "mean_absolute_difference_in_changes_between_members_as_percent_of_their_mean_size": 1.6}, "PBEsol against r²SCAN": {"on_each_member's_sign": {"agree": 1, "disagree": 0, "too_close_to_tell": 1}, "on_each_pair's_order": {"agree": 1, "disagree": 0}, "mean_difference": -0.055, "mean_absolute_difference_as_percent_of_the_mean_size": 16.4, "mean_absolute_difference_in_changes_between_members_as_percent_of_their_mean_size": 1.6}}}, {"quantity": "shift from free Hacac's C bonded to H and 2 C, in eV", "methods_and_checks": ["Plane-wave PAW DFT in VASP 6.6.1, as the difference of total energies with and without a core hole, corrected on a surface for the hole's periodic images. Each functional takes the same structure, which r²SCAN+rVV10 in our DFT code relaxed, mostly from a learned potential's proposal. Each element's binding energies are tied to one measured line, so the functionals' agreement on their size shows little, and it's their changes between members that test them. The runs have a frozen core, and on our test molecules r²SCAN's 2p shifts of Al, Si, P and S were on average 6 to 7% larger than all-electron PySCF's, by up to 0.6 eV, and some metals' were off by as large a share or more. A small shift whose initial- and final-state parts nearly cancel can be off by a larger one. A member with unlike atoms of an element gives the sort that its note names. Unless the quantity names an element, that atom can be of another element from one member to the next, as the one that binds comes first. Outside metals each face has its own zero, its vacuum level, so a change of binding energy between faces includes that of their potentials, and spectra wouldn't show it as it stands. Members can differ in their site and coverage, and their own records have the known errors."], "members": [{"member": "α-cristobalite SiO₂(101) with 4.9 single silanols per nm²", "note": "1s of C in Hacac (which has no bond to the surface), bonded to H and 2 C; counted from free Hacac's C bonded to H and 2 C; its sort is unchecked against measurements", "r²SCAN": 0.18, "HSE06": 0.18, "PBEsol": 0.14}, {"member": "α-cristobalite SiO₂(101) with 2.4 OSiMe₃ and 2.4 OH per nm²", "note": "1s of C in Hacac (which has no bond to the surface), bonded to H and 2 C; counted from free Hacac's C bonded to H and 2 C; its sort is unchecked against measurements", "r²SCAN": -0.33, "HSE06": -0.33, "PBEsol": -0.38}], "agreement": {"margin": 0.1, "all methods": {"on_each_member's_sign": {"agree": 2, "disagree": 0}, "on_each_pair's_order": {"agree": 1, "disagree": 0}}, "HSE06 against r²SCAN": {"on_each_member's_sign": {"agree": 2, "disagree": 0}, "on_each_pair's_order": {"agree": 1, "disagree": 0}, "mean_difference": 0.0, "mean_absolute_difference_as_percent_of_the_mean_size": 0.0, "mean_absolute_difference_in_changes_between_members_as_percent_of_their_mean_size": 0.0}, "PBEsol against r²SCAN": {"on_each_member's_sign": {"agree": 2, "disagree": 0}, "on_each_pair's_order": {"agree": 1, "disagree": 0}, "mean_difference": -0.045, "mean_absolute_difference_as_percent_of_the_mean_size": 17.6, "mean_absolute_difference_in_changes_between_members_as_percent_of_their_mean_size": 2.0}}}]}